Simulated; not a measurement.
{"formula": "U3O8", "space_group": "Cmmm", "property": "altermagnetism and spin splitting", "method": {"name": "r²SCAN+U (U = 1 eV on uranium)", "program": "dft", "known_error": "Its classing of a given order agreed with a second analysis for all 137 antiferromagnets in our tests, so it is as sure as the calculated order and structure."}, "notes": ["The values leave out spin–orbit coupling.", "The remaining notes are on the crystal's structure and ground state.", "A real form can lie above another if it is made at high pressure or temperature. DFT can also misrank two forms, as r²SCAN puts rutile above anatase, and hcp Co above bcc.", "The moments on uranium are the spins alone, without the orbital moment, which opposes the spin and is usually as large or larger. The real moments on uranium, and their order, may be quite different, or they may vanish.", "In our tests on UO₂, CeO₂ and CeF₃, the gap in r²SCAN+U was about 1 to 3 eV too narrow (against the measured gaps in Chen and Kaltsoyannis, J. Phys. Chem. C 126, 11426, 2022; Lukens et al., Chemical Science, 2023; and Itoh et al., Journal of Luminescence, 2009).", "With spin–orbit coupling a gap in r²SCAN+U is usually too narrow, so it needn't be nearer the real one than the gap without.", "r²SCAN+U can choose the wrong magnetic order, or give one to a crystal that really has none."], "values": {"is_altermagnet": false, "largest_spin_moment_within_a_sphere_μB": 0.89}, "structure": {"cell": {"a": 7.111, "b": 11.467, "c": 4.144}, "sites": [["U", "2a", 0, 0, 0], ["U", "4i", 0, 0.319, 0], ["O", "2b", 0.5, 0, 0], ["O", "2d", 0, 0, 0.5], ["O", "4j", 0, 0.3144, 0.5], ["O", "8p", 0.1814, 0.143, 0]], "relaxed_in": "r²SCAN+U (U = 1 eV on uranium)", "starting_structure": "a calculated one from the Materials Project"}, "ground_state": {"method": "r²SCAN+U", "program": "dft", "energy_above_hull_meV_per_atom": 6, "magnetic_order": "antiferromagnetic"}, "notes_on_the_results": {"notes": ["In the calculated order, spins are opposed in all of the U2–U2 pairs at 3.89 Å and in all at 4.15 Å. An element's sites are numbered as they come in the structure. The real crystal's pattern can be another.", "It isn't an altermagnet, since a translation takes one spin's atoms to the other's, which makes the two spins' bands the same at every k-point. None of the orders that were searched is one.", "The remaining notes are on the crystal's structure and ground state.", "The crystal's relaxation began in space group Cmcm with 22 atoms in the primitive cell, and ended within 0.03 Å of the higher symmetry of space group Cmmm.", "The crystal lies 6 meV per atom above another structure of this formula, a measured one (COD 2107047) in space group Cmcm."]}}